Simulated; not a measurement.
{"film": "amorphous Ga₂O₃", "defect": "one added H", "method": "Plane-wave PAW DFT in VASP 6.6.1, with the potentials In_d, Ga_d_GW, Zn, O and H, at 450 eV, in a periodic amorphous cell of about 72 metal atoms, made self-consistent at the one k-point (¼, ¼, ¼). Each run begins with a rough one in PBEsol, which in a charged cell gives a BRMIX warning, as it starts from neutral atoms. Every run is a single point at a structure that r²SCAN relaxed in our DFT code, in a cell that a learned potential had quenched. A defect's structure is a minimum from a search about one site. It needn't be the lowest there, nor its charge the stable one. The cell has one defect for about 100 O, and a uniform background cancels any charge. Its O are matched to the perfect film's by the least movement, which also names any vacant site, and a distance from the defect is from the nearest of that site and its H. r²SCAN and LAK are meta-GGAs, and HSE06 is a screened hybrid. A shift is a core electron's binding energy, as XPS sees it, less its element's mean in the perfect cell. An initial-state shift has no hole, and is that of the depth of r²SCAN's 1s level, for the metals too. A shift with the hole comes from the cost in total energy of taking an electron from one atom's O 1s, In 3d, Ga 2p or Zn 2p shell and out of the cell, while the valence electrons relax, without spin, and the atoms and the other core electrons are held. That cost less the 1s level's depth is set against its mean over eight O, or two atoms of that metal, drawn at random from the perfect cell, and the difference is added to the initial-state shift. A defect's cell is aligned with the perfect one on the levels of the half of the atoms that lie furthest from the defect. The atoms described are any hydroxyl's O, the nearest metal to any H on metal and, where electrons are trapped, the nearby metal or pair of metals whose spheres gain most s electrons in r²SCAN. Beside an H, those must also match the metals that hold the electrons in our DFT code. If that leaves no O or no metal, the most changed one is added, which is that within 4 Å whose 1s level the defect moves most, up or down. In, Ga and Zn count as bonded to O within 2.65, 2.35 and 2.5 Å, and to H within 2.45, 2.2 and 2.25, and H to O within 1.3.", "film's_making": "The film is modelled by 8 cubic, periodic and stoichiometric cells of 180 atoms, with no surface and no hydrogen of their own. A learned potential cooled each from a melt, at 10 K/ps from 1,900 to 700 K, at no pressure. r²SCAN relaxed the cells to zero pressure, though a cube keeps a shear stress of about 1 GPa, and aged them: it put a vacancy (neutral, and +2) or a proton at each O, or a hydride beside each metal atom, relaxed, undid that and relaxed again, and kept any form that was over 0.04 eV lower with no O–O or metal–metal bond. A wider search can still find lower ones. A sputtered or ALD film isn't made so, and its structure may differ.", "known_errors": "An initial-state shift can have the wrong sign beside a defect: in our first 450 or so defects, r²SCAN's hole added 0.4 to 1.0 eV at a hydroxyl, and took 0.3 to 1.0 eV from a metal with trapped electrons, 0.2 ± 0.1 from a hydride's metal and 0.1 ± 0.2 from an O beside a vacancy. Beside a charged defect that was alone, with no free carriers, the shifts would be roughly 0.2 eV higher for each positive charge and lower for each negative one, which can be 100% of them, and that isn't added. The few drawn atoms leave the zero of the shifts with a hole unsure by about 0.04 eV, or 8% of a shift of 0.5 eV. In five defects' cells, a cutoff of 600 eV or four k-points moved r²SCAN's shifts by at most 0.01 eV, or 2% of their mean size. Between gases, such shifts were within about 5% of those of PySCF with all electrons, though each metal had only two or three gases. No larger cell was tried, and no second code has repeated a film.", "lab_check": "Against hydroxyls' measured O 1s shifts in eight crystalline hydroxides and oxyhydroxides, r²SCAN's were 14% (0.16 eV) off on average, mostly too small, which passes our bar of 25%. LAK's and HSE06's were 12% off. In amorphous InGaZnO₄, ZnGa₂O₄ and ZnAl₂O₄, seven separations of O 1s from a metal's line, less the same in that metal's own oxide, were 92% (0.23 eV) off in r²SCAN, which misses that bar, though the sources themselves scatter by 0.1 to 0.3 eV. The shifts of metal–metal bonds in GaSe and InSe had the right sign and were 33% too small, but are too few for a test. No shift at a vacancy or a hydride was checked.", "series": "XPS shifts: added H atoms in amorphous Ga₂O₃", "cell": {"name": "cell 7, site 131", "atoms_with_no_defect": "Ga72 O108", "side_Å": 12.8, "film's_density_g/cm³": 5.26}, "charge": "−1", "hydrogen_is": "H on metal", "atoms_within_4_Å_of_the_defect_or_described_below,_by_their_numbers_in_this_cell,_xyz_in_Å": "H 180: 0.00 0.00 0.00; Ga 2: -1.57 -0.41 0.34; Ga 34: -0.06 -0.28 -1.87; O 126: -1.82 0.23 -1.50; O 150: 1.31 0.98 -1.73; O 122: -0.65 -2.07 0.99; O 133: 2.21 0.81 1.10; O 159: 0.21 -2.10 -1.65; O 171: -1.96 0.81 1.74; Ga 19: 0.90 -2.66 0.07; O 123: -0.19 2.71 1.28; O 131: 2.57 -1.81 -0.33; Ga 0: 1.62 2.52 1.04; Ga 3: 0.58 2.69 -1.90; Ga 39: 3.38 -0.19 0.14; O 136: -3.12 -1.55 0.21; O 164: 0.44 -0.73 3.38; O 163: -1.08 3.10 -1.31; Ga 46: -0.74 1.89 2.89; O 121: -0.65 -0.15 -3.73; Ga 24: 2.16 0.24 3.18; O 114: 1.51 3.54 -0.55; Ga 42: -2.14 -3.16 0.91", "about_this_form": ["This form came from a search for H on metal, which usually isn't the lowest at this charge: in r²SCAN a hydroxyl beside a metal–metal bond is often lower."], "atoms": [{"line": "O 1s of atom 126", "is": "the most changed O within 4 Å", "neighbours_(and_how_many_O_each_metal_has)": "Ga at 1.87 Å (4 O), Ga at 1.90 Å (5 O), Ga at 1.96 Å (4 O)", "from_the_defect_Å": 2.37, "in_the_perfect_film": "Ga at 1.84 Å (4 O), Ga at 1.89 Å (4 O), Ga at 1.93 Å (4 O)", "moved_from_there_Å": 0.41, "initial-state_shift_in_r²SCAN_eV": -0.79, "of_which_the_change_from_the_perfect_film_eV": -1.12, "shift_with_the_hole_eV": {"r²SCAN": -0.93, "LAK": -0.94, "HSE06": -0.96}}, {"line": "Ga 2p of atom 2", "is": "the nearest metal to an H on metal", "neighbours": "O at 1.89, 1.93, 1.96 and 2.01 Å; H at 1.66 Å; nearest metal Ga at 2.68 Å", "from_the_defect_Å": 1.66, "in_the_perfect_film": "O at 1.84, 1.84, 1.84 and 1.90 Å; nearest metal Ga at 2.77 Å", "moved_from_there_Å": 0.22, "initial-state_shift_in_r²SCAN_eV": -0.33, "of_which_the_change_from_the_perfect_film_eV": -0.49, "shift_with_the_hole_eV": {"r²SCAN": -0.47, "LAK": -0.49, "HSE06": -0.49}}], "other_atoms_within_4_Å": {"columns": "the atom (and its neighbours), its distance from the defect in Å, its initial-state shift in r²SCAN, and the change in that from the perfect film, in eV", "rows": ["Ga 34 (4 O and 1 H, was 4 O) 1.89 -0.19 -0.58", "O 150 (Ga3) 2.38 0.18 -0.32", "O 122 (Ga3) 2.39 -0.38 -0.75", "O 133 (Ga3) 2.60 -0.33 -0.14", "O 159 (Ga3) 2.68 -0.18 -0.38", "O 171 (Ga3) 2.74 0.10 -0.33", "Ga 19 (5 O) 2.81 0.05 -0.23", "O 123 (Ga3) 3.00 -0.32 -0.10", "O 131 (Ga3) 3.16 0.02 -0.04", "Ga 0 (4 O) 3.17 -0.12 -0.07", "Ga 3 (4 O) 3.34 0.35 -0.14", "Ga 39 (4 O) 3.39 -0.28 -0.03", "O 136 (Ga3) 3.49 -0.61 -0.27", "O 164 (Ga3) 3.49 -0.34 -0.11", "O 163 (Ga3) 3.53 0.38 -0.06", "Ga 46 (5 O) 3.53 -0.03 -0.11", "O 121 (Ga4) 3.79 0.21 -0.58", "Ga 24 (6 O) 3.85 -0.62 -0.02", "O 114 (Ga3) 3.89 0.42 -0.08", "Ga 42 (5 O) 3.93 -0.28 -0.40"]}, "initial-state_shifts_in_r²SCAN_of_the_cell's_108_O": {"mean_change_from_the_perfect_film_of_the_13_within_4_Å_eV": -0.33, "greatest_eV": {"here": 0.91, "at_the_same_sites_in_the_perfect_film": 0.9}, "number_over_+0.8_eV": {"here": 3, "at_the_same_sites_in_the_perfect_film": 2}}, "rough_addition_to_the_shifts_beside_the_defect_if_it_were_alone,_with_no_background_or_free_carriers,_as_a_point_charge_in_the_film's_calculated_static_permittivity_eV": -0.23, "mean_seconds_for_one_hole_on_16_vCPUs,_with_the_last_two_starting_from_r²SCAN's_orbitals": {"the start in PBEsol": 226, "r²SCAN": 314, "LAK": 316, "HSE06": 2218}, "run_times": ["r²SCAN ground state, with core levels and field gradients, in VASP, 2 runs (180 to 181 atoms): 570 to 1,113 s each on 16 vCPUs (AMD EPYC, Intel Xeon).", "single points with a core hole in r²SCAN, then LAK, then HSE06, in VASP, 2 runs (181 atoms): 1,876 to 4,274 s each on 16 vCPUs (AMD EPYC, Intel Xeon).", "LAK ground state, with core levels and field gradients, in VASP (181 atoms): 696 s on 16 vCPUs (Intel Xeon).", "HSE06 ground state, with core levels and field gradients, in VASP (181 atoms): 3,331 s on 16 vCPUs (AMD EPYC)."]}